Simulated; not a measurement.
{"formula": "BaCaZnP2", "space_group": "Cmc2_1", "property": "Seebeck coefficient against doping and temperature", "of": {"carriers": "electrons"}, "method": {"name": "Boltzmann equation at a constant relaxation time, on r²SCAN's bands with spin–orbit coupling and without rVV10", "program": "The DFT code and BoltzTraP2 26.3.1", "known_error": "In our tests on 18 doped crystals with gaps under 1 eV in r²SCAN, it missed 76 measured coefficients by 24 μV/K in the median, and nine in ten by under 100. Our checks add no k-points between the lines that a note describes, so a value can occasionally be off by several times what they show, above all where many bands cross near an edge, as in a supercell."}, "notes": ["Each mass is that of one parabolic band with as many electrons and the same conductivity or Seebeck coefficient. Those are of the electrons alone, and count the undoped crystal's own among them.", "The values without an axis are for grains of all orientations side by side.", "While one sign of carrier conducts, the coefficient depends on how the relaxation time changes with energy, and not on its length. The second set of values has scattering in proportion to the density of states, which in doped crystals missed measurements by more, nearly always falling short, and sometimes had the wrong sign.", "Doping only moves the Fermi level in the static crystal's bands, which is crude at 10²¹ per cm³. Phonon drag and polarons are left out, and whether the crystal can be so doped or so heated isn't calculated."], "caution": "Some of these results are doubtful; see the notes after them.", "values": {"net_doping_per_cm3": [1e+18, 1e+19, 1e+20, 1e+21], "seebeck_coefficient_microvolt_per_K": {"300 K": [-398, -208, -68, null], "600 K": [-491, -296, -126, -54], "900 K": [-467, -354, -175, -80]}, "seebeck_coefficient_with_scattering_by_density_of_states_microvolt_per_K": {"300 K": [-349, -163, -37, null], "600 K": [-436, -242, -75, 8], "900 K": [-458, -289, -108, 6]}, "seebeck_coefficient_by_axis_microvolt_per_K": {"a": {"300 K": [-398, -209, -69, null], "600 K": [-493, -298, -128, -49], "900 K": [-509, -357, -178, -72]}, "b": {"300 K": [-396, -206, -65, null], "600 K": [-485, -290, -115, -66], "900 K": [-451, -340, -156, -100]}, "c": {"300 K": [-396, -206, -66, null], "600 K": [-488, -293, -122, -75], "900 K": [-314, -348, -172, -107]}}, "conductivity_over_relaxation_time_1e18_per_ohm_m_s": {"300 K": [0.079, 0.78, 7.1, null], "600 K": [0.074, 0.73, 6.7, 41], "900 K": [0.079, 0.67, 6.2, 40]}, "conductivity_over_relaxation_time_by_axis_1e18_per_ohm_m_s": {"a": {"300 K": [0.17, 1.7, 15, null], "600 K": [0.16, 1.6, 15, 98], "900 K": [0.17, 1.5, 14, 92]}, "b": {"300 K": [0.027, 0.27, 2.4, null], "600 K": [0.025, 0.24, 2.2, 7.5], "900 K": [0.026, 0.21, 1.9, 8.7]}, "c": {"300 K": [0.04, 0.39, 3.5, null], "600 K": [0.036, 0.36, 3.3, 19], "900 K": [0.044, 0.33, 3.0, 20]}}, "undoped_seebeck_coefficient_microvolt_per_K": {"600 K": -202, "900 K": -141}, "undoped_seebeck_coefficient_with_scattering_by_density_of_states_microvolt_per_K": {"600 K": -591, "900 K": -417}, "undoped_seebeck_coefficient_by_axis_microvolt_per_K": {"a": {"600 K": -503, "900 K": -355}, "b": {"600 K": -243, "900 K": -116}, "c": {"600 K": 368, "900 K": 268}}, "undoped_conductivity_over_relaxation_time_1e18_per_ohm_m_s": {"600 K": 0.0012, "900 K": 0.037}, "undoped_conductivity_over_relaxation_time_by_axis_1e18_per_ohm_m_s": {"a": {"600 K": 0.0021, "900 K": 0.066}, "b": {"600 K": 0.0004, "900 K": 0.012}, "c": {"600 K": 0.0012, "900 K": 0.034}}, "undoped_carriers_of_each_sign_per_cm3": {"600 K": 1.1e+16, "900 K": 3.6e+17}, "fermi_level_above_the_conduction_band_bottom_eV": {"300 K": [-0.05, 0.02, 0.15, null], "600 K": [-0.17, -0.04, 0.13, 0.49], "900 K": [-0.29, -0.12, 0.1, 0.47]}, "conductivity_mass_in_electron_masses": {"300 K": [0.36, 0.36, 0.4, null], "600 K": [0.38, 0.39, 0.42, 0.68], "900 K": [0.42, 0.42, 0.45, 0.7]}, "seebeck_mass_in_electron_masses": {"300 K": [0.47, 0.48, 0.5, null], "600 K": [0.49, 0.49, 0.52, 0.91], "900 K": [0.52, 0.53, 0.55, 0.93]}, "highest_power_factor_over_relaxation_time_1e10_W_per_m_K2_s": {"300 K": 3.9, "600 K": 12, "900 K": 26}, "doping_at_that_power_factor_per_cm3": {"300 K": 3e+19, "600 K": 1e+21, "900 K": 1e+21}, "seebeck_coefficient_at_that_power_factor_microvolt_per_K": {"300 K": -132, "600 K": -54, "900 K": -80}, "with_a_coefficient_of_at_least_100_microvolt_per_K": {"highest_power_factor_over_relaxation_time_1e10_W_per_m_K2_s": {"600 K": 11, "900 K": 21}, "doping_at_that_power_factor_per_cm3": {"600 K": 9e+19, "900 K": 4e+20}, "seebeck_coefficient_at_that_power_factor_microvolt_per_K": {"600 K": -133, "900 K": -101}}, "gap_of_these_bands_eV": 0.86}, "structure": {"cell": {"a": 4.205, "b": 16.826, "c": 6.932}, "sites": [["Ba", "4a", 0, 0.2021, 0], ["Ca", "4a", 0, 0.0251, 0.2988], ["Zn", "4a", 0, 0.4114, 0.1404], ["P", "4a", 0, 0.1563, 0.5543], ["P", "4a", 0, 0.446, 0.5078]], "relaxed_in": "r²SCAN+rVV10", "starting_structure": "a calculated one from the Open Quantum Materials Database"}, "ground_state": {"method": "r²SCAN+rVV10", "program": "dft", "energy_above_hull_meV_per_atom": 0, "magnetic_order": "none"}, "notes_on_the_results": {"notes": ["The undoped crystal's own electrons and holes change the coefficient by 10 μV/K or more up to 10¹⁸ per cm³ at 900 K, and the second set's often at heavier doping and lower temperature too. Those values hang on the gap, and on giving electrons and holes the same relaxation time. r²SCAN usually makes a gap too narrow. HSE06 gives these bands a gap of 1.18 eV.", "The bands have a gap of 0.86 eV, against a gap of 0.87 eV without spin–orbit coupling.", "Within 0.3 eV of their bottom, the conduction bands have minima at the zone-boundary point k = (0, 1, 0) (one valley). Here k is in the reciprocal axes of the conventional cell. Valleys with a barrier of under 15 meV between them count as one. Where two bands cross, the interpolation can make the crossing look like a valley.", "The sums count the calculated bands' states within 1.2 eV of the band edges, with BoltzTraP2's limit on the Fermi function's argument (fd._FD_XMAX) set to 60. For the second set, our script finds the mean squared velocity at each energy in bins of 0.005 meV, on up to eight randomly shifted k-meshes.", "BoltzTraP2 interpolated the bands from 341 k-points that symmetry leaves distinct, and misses further points near the edges by about 1 meV. The crystal's lattice planes lie up to 8.4 Å apart, so each k-point near a band edge was put on a line of 12 across the zone, at right angles to those planes. As a check, the sums were repeated with lines of half as many, and with a Fourier series that is smoother from one line to the next, each time with other random shifts. That changes the given tables of Seebeck coefficients and conductivities by 3% or less, with a coefficient's size taken as at least 86 μV/K and at most 500.", "The undoped values hang on the gap, and the coefficient above all on the assumption that electrons and holes have the same relaxation time. At 600 K they hold only for a perfect crystal, since a real one's defects can outnumber so few carriers. At 300 K so few carriers cross the gap that they aren't given.", "A null Seebeck coefficient at one doping is where the Fermi level would lie over 0.5 eV beyond the gap, which wasn't calculated.", "The highest power factor is sought among the dopings of 10¹⁷ to 10²¹ per cm³ that give the coefficient the carriers' own sign, and leave the Fermi level within 0.5 eV of the gap. At 600 and 900 K it is still rising at one of those limits. At 600 and 900 K its coefficient is under 100 μV/K in size, so the carriers' own conduction of heat would leave a poor thermoelectric.", "The remaining notes are on the crystal's structure and ground state.", "At its size, the gap in r²SCAN+rVV10 is typically 20 to 40% too narrow, by our tests, and can be under half the real one."]}, "run_times": {"this_property": ["r²SCAN single point, 2 runs (10 atoms): 11 s (48 k-points) and 21 s (162 k-points) on 4 vCPUs (AMD EPYC).", "r²SCAN single point with band energies (10 atoms, 135 k-points, bands at 99 k-points): 15 s on 16 vCPUs (AMD EPYC).", "r²SCAN single point with band energies (10 atoms, 135 k-points, bands at 8 k-points): 18 s on 4 vCPUs (AMD EPYC).", "r²SCAN+SOC single point with band energies, 3 runs (10 atoms, 120 k-points): from 23 s (bands at 85 k-points) to 47 s (bands at 40 k-points) on 16 vCPUs, summing to 97 s.", "r²SCAN+SOC single point with band energies (10 atoms, 120 k-points, bands at 145 k-points): 71 s on 16 vCPUs (Intel Xeon).", "BoltzTraP2, band interpolation and Boltzmann transport, 3 runs (10 atoms, 16 bands): from 10 s to 12 s (both of those: 341 irreducible k-points) on 4 vCPUs (AMD EPYC), summing to 32 s.", "BoltzTraP2, band interpolation and search for valleys (10 atoms, 16 bands, 202 irreducible k-points): 3 s on 4 vCPUs (AMD EPYC).", "Together these used 54 vCPU-minutes."]}}